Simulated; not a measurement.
{"formula": "LuCrOS2", "space_group": "C2/m", "property": "relaxed structure and formation energy", "method": {"name": "r²SCAN", "program": "dft", "known_error": "On compounds other than oxides and halides in our tests, it missed measured formation enthalpies by 0.06 eV per atom and volumes by 1.6% on average. Its competing phases and elements may have used any of our builds. Put on one zero, their energies agreed within 0.13 meV per atom in nine of ten, but about one magnetic run in fifty ended in another state."}, "notes": ["A learned potential took the relaxation's first steps, and DFT finished it. No distortion of lower symmetry was looked for, except any that an order of spins or orbitals brings, so the crystal may be unstable against one.", "The hull is built from a list of measured and predicted phases of these elements, in the same method. Most of those were relaxed by a learned potential and then loosely by DFT, which in a few left the potential's cell as it was.", "In our tests the cohesive energies of 22 transition metals missed by 0.4 eV per atom on average, and a compound carries its elements' errors in proportion.", "A label such as Cr1 counts that element's sites, in the structure's order.", "Our list of phases has no other structure of this formula, so none was compared.", "r²SCAN can choose the wrong magnetic order, or give one to a crystal that really has none."], "caution": "Some of these results are doubtful; see the notes after them.", "structure": {"cell": {"a": 11.324, "b": 3.524, "c": 7.69, "beta": 91.54}, "sites": [["Lu", "4i", 0.2382, 0, 0.2989], ["Cr", "2a", 0, 0, 0], ["Cr", "2d", 0, 0.5, 0.5], ["O", "4i", 0.3317, 0, 0.5649], ["S", "4i", 0.0544, 0, 0.7019], ["S", "4i", 0.3581, 0, 0.9638]], "relaxed_in": "r²SCAN", "before_relaxation": {"source": "a guess, made by putting other elements into another crystal's structure, and relaxing or resizing it with learned potentials", "space_group": "C2/m", "cell": {"a": 11.214, "b": 3.544, "c": 7.634, "beta": 90.61}, "sites": [["Lu", "4i", 0.2367, 0, 0.3014], ["Cr", "2a", 0, 0, 0], ["Cr", "2d", 0, 0.5, 0.5], ["O", "4i", 0.3296, 0, 0.5654], ["S", "4i", 0.0527, 0, 0.7], ["S", "4i", 0.358, 0, 0.9666]]}}, "values": {"formation_energy_eV_per_atom": -2.198, "energy_above_hull_meV_per_atom": 53, "cohesive_energy_eV_per_atom": 5.51, "band_gap_eV": 0.88, "gap_is_direct": false, "least_direct_gap_eV": 1.18, "density_g_per_cm3": 6.65, "volume_Å3_per_atom": 15.34, "magnetic_order": "ferromagnetic", "kind_of_order_is_decided_in_this_method": true, "net_moment_μB_per_formula_unit": 3.0, "dimensions_of_bonding": 3, "is_polar": false, "nearest_neighbours_Å": {"Cr–O": 1.98, "Lu–O": 2.21, "Cr–S": 2.39}, "neighbours": {"Lu": "3 O (2 at 2.21 and 1 at 2.28 Å) and 5 S (2 at 2.87 and 3 at 2.94 Å) [1 more S at 3.31 Å]", "Cr1": "6 S (2 at 2.39 and 4 at 2.40 Å) [CrS₆ octahedron, angles 85 to 95°]", "Cr2": "2 O at 1.98 Å (180° apart) and 4 S at 2.42 Å [CrO₂S₄ octahedron, angles 86 to 94°]", "O": "1 Cr at 1.98 Å and 3 Lu (2 at 2.21 and 1 at 2.28 Å)", "S1": "3 Cr (1 at 2.39 and 2 at 2.42 Å) and 2 Lu at 2.94 Å", "S2": "2 Cr at 2.40 Å (95° apart) and 3 Lu (2 at 2.87 and 1 at 2.94 Å)"}, "shortest_distances_of_other_pairs_Å": {"Lu–Cr": 3.31, "Lu–Lu": 3.52, "Cr–Cr": 3.52}, "lowest_mixture_of_other_formulas": [{"formula": "Cr2S3", "space_group": "R-3", "share_of_atoms": 0.5, "formation_energy_eV_per_atom": -1.044, "structure_is_from": "the Materials Project"}, {"formula": "Lu2O2S", "space_group": "P-3m1", "share_of_atoms": 0.5, "formation_energy_eV_per_atom": -3.457, "structure_is_from": "the Materials Project"}], "energy_above_that_mixture_meV_per_atom": 53}, "notes_on_the_results": {"notes": ["Through its 3 O and 5 S, Lu shares faces with 2 Lu and 1 Cr, edges with 4 Lu and 3 Cr, and corners with 6 Cr. Through its 6 S, Cr1 shares edges with 6 Lu and 2 Cr, and corners with 4 Lu and 4 Cr (Cr–S–Cr 123°). Through its 2 O and 4 S, Cr2 shares faces with 2 Lu, edges with 2 Cr, and corners with 8 Lu and 4 Cr (Cr–S–Cr 123°).", "The formation energy is relative to hcp Lu (ferromagnetic in r²SCAN, unlike the real metal; the moments lower that metal by about 25 meV per Lu atom), antiferromagnetic bcc Cr, O₂ molecules and orthorhombic S₈.", "The relaxed crystal is itself among the listed phases, one built by analogy with a form of NdCrOS₂.", "The band gap is indirect, from the zone-boundary point k = (0, 0, 0.5) to a point near k = (1, 0.29, −0.5). Both edges of the gap belong to the majority spin. The least direct gap within one spin lies at Γ. Here k is in the reciprocal axes of the conventional cell.", "Without a U, the gap in r²SCAN of a compound with moments on an open d shell can be several times too narrow."]}, "run_times": {"relaxation_and_ground_state": ["The learned potential PET-OMat, first guess at the structure, which DFT may not use (10 atoms): 13 s on 4 vCPUs (AMD EPYC).", "r²SCAN single point, 8 runs (10 atoms): from 14 s (120 k-points, spin-polarised, light settings) to 30 s (162 k-points, spin-polarised, light settings) on 4 vCPUs (Intel Xeon), summing to 2.7 min.", "r²SCAN single point, 13 runs (spin-polarised): from 5 s (20 atoms, 60 k-points, light settings) to 1.8 min (40 atoms, 96 k-points) on 16 vCPUs, summing to 3.9 min.", "r²SCAN relaxation, 2 runs (spin-polarised, 6 steps): 11 s (10 atoms, 120 k-points) and 38 s (40 atoms, 20 k-points) on 16 vCPUs (AMD EPYC).", "r²SCAN single point with band energies, 2 runs (10 atoms, 384 k-points, spin-polarised): 16 s (bands at 237 k-points) and 17 s (bands at 29 k-points) on 16 vCPUs.", "Together these used 95 vCPU-minutes."]}}